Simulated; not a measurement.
{"formula": "Ba2LaIrO6", "space_group": "Fm-3m", "property": "Bader charges", "method": {"name": "r²SCAN, with Bader's analysis of the density", "program": "our DFT code", "known_error": "In our tests on over 100 crystals, our DFT code's and VASP's mean charges of an element differed by 0.01 e in the median, and by about 0.3 e at most, in perchlorates, where our DFT code's match a calculation with all the electrons."}, "notes": ["A Bader charge is not an oxidation state: in a salt it's usually smaller, and in an alloy it also counts how the atoms share the space.", "Our own script averages the atoms' charges, and gives any maximum of the density on a bond between two like atoms of a non-metal or metalloid to those atoms.", "Electrons between the atoms, as in an electride, count as an atom's unless the density has a maximum there.", "The values leave out spin–orbit coupling.", "The remaining notes are on the crystal's structure and ground state.", "Without a U, r²SCAN can turn an insulating oxide or halide with moments into a metal.", "The magnetic orders were compared without spin–orbit coupling, which is strong on Ir, and can change which is lowest.", "r²SCAN can give a metal moments that are too large, or that the real one lacks, and can choose the wrong order."], "caution": "The crystal's structure or ground state is in some doubt; see the notes after the results.", "values": {"mean_charges_e": {"Ba": 1.59, "La": 2.04, "Ir": 2.07, "O": -1.22}, "mean_basin_volumes_Å3": {"Ba": 24.0, "La": 17.1, "Ir": 11.0, "O": 13.7}}, "structure": {"cell": {"a": 8.583}, "sites": [["Ba", "8c", 0.25, 0.25, 0.25], ["La", "4a", 0, 0, 0], ["Ir", "4b", 0.5, 0.5, 0.5], ["O", "24e", 0.2718, 0, 0]], "relaxed_in": "r²SCAN", "starting_structure": "a calculated one from the Materials Project"}, "ground_state": {"method": "r²SCAN", "program": "our DFT code", "energy_above_hull_meV_per_atom": 0, "magnetic_order": "ferromagnetic"}, "notes_on_the_results": {"notes": ["The remaining notes are on the crystal's structure and ground state.", "The Ir ions lie on a symmetry axis and, by a rough count from the net moment, may have their d level partly filled. Uniform strains that split it led to no clearly lower state, but no run started from a Jahn–Teller distortion that alternates from ion to ion. So r²SCAN could have missed a gap that needs such a distortion, or an order of the orbitals or charges.", "Spin–orbit coupling takes the ground state's density of states at the Fermi level from 0.33 to 0.26 per eV per atom.", "By the formula's charges, its Ir has four 5d electrons, and in an octahedron spin–orbit coupling usually leaves such an ion with no moment (J = 0). So the real crystal may well have no moments on Ir, and no order of them. In our tests K₂OsBr₆ and Ba₂YIrO₆ kept their moments even with the coupling, though both are really non-magnetic (Warzanowski et al., doi:10.1103/PhysRevB.108.125120, 2023; and Hammerath et al., arXiv:1707.06027, 2017)."]}, "run_times": {"this_property": ["Our DFT code, r²SCAN single point with Bader charges (10 atoms, 8×8×8 k-mesh, spin-polarised): 39 s on 4 vCPUs (AMD EPYC)."]}}